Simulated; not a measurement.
{"formula": "Ca2Ni4Ga3Ge", "space_group": "P-4m2", "property": "orbital make-up of the electronic states", "method": {"name": "r²SCAN, with Löwdin's projections of the states", "program": "our DFT code", "known_error": "In our tests on 61 crystals, our DFT code and VASP agreed within 0.05 eV on a centre and 1 point on a share nine times in ten, but another choice of orbitals often changes a share by 10 to 60% of itself, and typically moves a centre by 0.1 eV, or by 0.3 for an early metal's d and 0.7 for a metal's p."}, "notes": ["Our DFT code projects the states on free atoms' orbitals, made orthogonal by Löwdin's method, and our own script averages over energy, so counts and shares are approximate.", "A shell's centre is the mean energy of the middle 80% of its filled states, over all its element's atoms, and its marks are the means around their 10% and 90% points. Its count includes its share of the bonds, so a formally empty shell has one too.", "Energies are from the Fermi level, and states are counted down to −12 eV, or −17 for Ga 4s, Ga 4p, Ge 4s and Ge 4p. A shell may have gaps between its marks, so its centre is a mean and needn't be a level. Weight in a distant band can pull a mark far out, and the centre too.", "Densities of states are of both spins, and are converged to about 5%, except beside narrow peaks and in dips. Those at the Fermi level are averaged over about 0.1 eV, so beside a steep edge they take in its tail.", "The rest of the states lies in shells that aren't named, such as most elements' outer s, or in no orbital, as between the atoms. Most metals' empty p shells aren't projected on, so their neighbours' counts and shares take in part of that weight.", "The empty d shell of Ca is projected on for the shares, and not for the counts.", "The d shell of Ca is wide enough to take in part of the neighbours' states, so its weight at the Fermi level can be too high."], "caution": "The crystal's structure or ground state is in some doubt; see the notes after the results.", "structure": {"cell": {"a": 4.127, "c": 9.599}, "sites": [["Ca", "2g", 0, 0.5, 0.2473], ["Ni", "1a", 0, 0, 0], ["Ni", "1b", 0.5, 0.5, 0], ["Ni", "2g", 0, 0.5, 0.6271], ["Ga", "1c", 0.5, 0.5, 0.5], ["Ga", "2g", 0, 0.5, 0.8762], ["Ge", "1d", 0, 0, 0.5]], "relaxed_in": "r²SCAN", "starting_structure": "a calculated one from the Alexandria database"}, "values": {"filled_shells": {"Ni 3d": {"electrons_per_atom": 8.9, "centre_eV": -1.97, "lower_mark_eV": -3.1, "upper_mark_eV": -1.1}, "Ga 4s": {"electrons_per_atom": 1.4, "centre_eV": -6.68, "lower_mark_eV": -8.7, "upper_mark_eV": -2.6}, "Ga 4p": {"electrons_per_atom": 2.6, "centre_eV": -2.83, "lower_mark_eV": -6.1, "upper_mark_eV": -0.6}, "Ge 4s": {"electrons_per_atom": 1.5, "centre_eV": -8.85, "lower_mark_eV": -10.8, "upper_mark_eV": -3.7}, "Ge 4p": {"electrons_per_atom": 3.2, "centre_eV": -3.37, "lower_mark_eV": -6.8, "upper_mark_eV": -0.6}}, "states_at_the_fermi_level_per_eV_per_atom": 0.57, "mean_states_per_eV_per_atom_in_ranges_from_the_fermi_level": {"−1.5 to 0 eV": 0.7, "−0.3 to 0 eV": 0.49, "0 to 0.3 eV": 0.58, "0 to 1.5 eV": 0.45}, "shares_at_the_fermi_level_percent": {"Ni 3d": 41, "Ga 4p": 25, "Ca 3d": 14, "Ge 4p": 9, "Ga 4s": 3, "Ge 4s": 1, "the rest": 7}, "states_at_the_fermi_level_per_eV_per_atom_of_its_element": {"Ca 3d": 0.39, "Ni 3d": 0.58, "Ga 4s": 0.063, "Ga 4p": 0.48, "Ge 4s": 0.029, "Ge 4p": 0.51}}, "ground_state": {"method": "r²SCAN", "program": "our DFT code", "energy_above_hull_meV_per_atom": 59, "magnetic_order": "ferromagnetic"}, "notes_on_the_results": {"notes": ["Within 1.5 eV of the Fermi level the density of states, per eV and atom and averaged over about 0.1 eV, is highest (2.06) at the lower end of that range. Within 1.5 eV of the Fermi level it is lowest (0.34) at +1.35 eV.", "The remaining notes are on the crystal's structure and ground state.", "DFT often gives a metal weak moments that the real one lacks, so this one's may not be real."]}, "run_times": {"this_property": ["Our DFT code, r²SCAN single point with density of states, 4 runs (10 atoms, 1,792-point k-mesh for the density of states, spin-polarised): from 74 s (324 k-points) to 2.5 min (1,014 k-points) on 16 vCPUs (AMD EPYC), summing to 7.2 min.", "Of these, the runs added for the analysis of the shells (methods run: r²SCAN) used 60 vCPU-minutes.", "Of these, the runs added for the analysis of the Fermi level (methods run: r²SCAN) used 55 vCPU-minutes.", "A calculation may also rest on runs that weren't added for it."]}}